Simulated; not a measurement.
{"formula": "PrCoAl4", "space_group": "Pmma", "property": "plasma frequency and Fermi velocity", "method": {"name": "r²SCAN", "program": "Our DFT code and BoltzTraP2 26.3.1", "known_error": "In our tests on 28 metals, its plasma frequencies missed the measured ones by 13% in the median and were mostly too high, most of all in the magnets Fe and FeSn, at 1.7 and 2.6 times the measured."}, "notes": ["BoltzTraP2 interpolated the bands from 1092 irreducible k-points. The sums over the Fermi surface are at 300 K, without spin–orbit coupling. The plasma frequency is Drude's, unscreened. All electrons are taken to have one mean free path λ, which isn't calculated. Correlations that make electrons heavier are left out.", "The remaining notes are on the crystal's structure and ground state.", "Pr is calculated as trivalent, with its 4f electrons held in the core, so their moment and levels are left out. Its PAW file is pslibrary's, regenerated with an added f projector that was set by agreement with VASP.", "r²SCAN puts the magnetic metals Cr, Fe and Co too low in energy beside many of their compounds, so one that has been made can seem unstable, most of all where that element is among its competing phases."], "caution": "The crystal's structure or ground state is in some doubt; see the notes after the results.", "structure": {"cell": {"a": 7.661, "b": 4.02, "c": 6.911}, "sites": [["Pr", "2e", 0.25, 0, 0.3855], ["Co", "2e", 0.25, 0, 0.8194], ["Al", "2a", 0, 0, 0], ["Al", "2f", 0.25, 0.5, 0.0414], ["Al", "4j", 0.0718, 0.5, 0.7053]], "relaxed_in": "r²SCAN", "starting_structure": "a calculated one from the Materials Project"}, "values": {"plasma_frequency_eV": 1.93, "rms_fermi_velocity_1e5_m_per_s": 3.31, "resistivity_times_mean_free_path_1e-16_ohm_m2": 50.2, "lowest_plasma_frequency_eV": 1.75, "highest_plasma_frequency_eV": 2.06, "resistivity_times_mean_free_path_along_best_axis_1e-16_ohm_m2": 46.8, "resistivity_times_mean_free_path_along_worst_axis_1e-16_ohm_m2": 58.6}, "ground_state": {"method": "r²SCAN", "program": "our DFT code", "energy_above_hull_meV_per_atom": 3, "magnetic_order_without_4f_moments": "none"}, "notes_on_the_results": {"notes": ["The plasma frequency is 2.06 eV along c, 1.98 along a and 1.75 along b, with a root mean square of 1.93. On their own k-mesh, these sums have 0.23 states per eV and atom at the Fermi level.", "The resistivity times λ is 46.8 × 10⁻¹⁶ Ω m² along a, 46.9 along c and 58.6 along b, with a harmonic mean of 50.2.", "The remaining notes are on the crystal's structure and ground state.", "Learned potentials relaxed some other structures of this formula and put them higher, and DFT didn't calculate them, so one may still be lower."]}, "run_times": {"this_property": ["Our DFT code, r²SCAN single point with band energies, 7 runs (12 atoms, 224 k-points): from 9 s (bands at 75 k-points) to 23 s (bands at 1,092 k-points) on 16 vCPUs (AMD EPYC), summing to 90 s.", "BoltzTraP2, band interpolation and Boltzmann transport, 4 runs (12 atoms, 8 bands): from 3 s (75 irreducible k-points) to 9 s (1,092 irreducible k-points) on 4 vCPUs (AMD EPYC), summing to 22 s.", "Together these used 25 vCPU-minutes."]}}